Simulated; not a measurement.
{"formula": "Ba5RhP", "space_group": "P2_1/m", "property": "Bader charges", "method": {"name": "r²SCAN+rVV10, with Bader's analysis of the density", "program": "our DFT code", "known_error": "In our tests on over 100 crystals, our DFT code's and VASP's mean charges of an element differed by 0.01 e in the median, and by about 0.3 e at most, in perchlorates, where our DFT code's match a calculation with all the electrons."}, "notes": ["Sites are numbered by element in the order of the structure's list, and are given only where an element's atoms differ by 0.05 e or more.", "A Bader charge is not an oxidation state: in a salt it's usually smaller, and in an alloy it also counts how the atoms share the space.", "Our own script averages the atoms' charges, and gives any maximum of the density on a bond between two like atoms of a non-metal or metalloid to those atoms.", "The remaining notes are on the crystal's structure and ground state.", "r²SCAN+rVV10 can give a metal moments that are too large, or that the real one lacks, and can choose the wrong order."], "caution": "Some of these results are doubtful; see the notes after them.", "structure": {"cell": {"a": 8.466, "b": 4.448, "c": 16.61, "beta": 90.15}, "sites": [["Ba", "2e", 0.0679, 0.25, 0.2786], ["Ba", "2e", 0.14, 0.25, 0.9115], ["Ba", "2e", 0.3987, 0.25, 0.7182], ["Ba", "2e", 0.6144, 0.25, 0.9172], ["Ba", "2e", 0.7793, 0.25, 0.5005], ["Rh", "2e", 0.6452, 0.25, 0.1272], ["P", "2e", 0.0861, 0.25, 0.6157]], "relaxed_in": "r²SCAN+rVV10", "starting_structure": "a calculated one from the Alexandria database"}, "values": {"mean_charges_e": null}, "ground_state": {"method": "r²SCAN+rVV10", "program": "our DFT code", "energy_above_hull_meV_per_atom": 64, "magnetic_order": "antiferromagnetic"}, "notes_on_the_results": {"notes": ["A run for this analysis departs from the ground state's: a moment differs by 0.28 μB. So one of the two isn't converged, or they are in different states. For that reason its figures, which follow, don't count as the crystal's values.", "Bader charges, in e, as each element's mean: Ba +0.80, Rh −1.88 and P −1.90.", "The density has maxima away from the nuclei, whose 0.20 electrons per formula unit belong to no atom.", "Where an element's atoms differ, their charges by site are: Ba1 +0.98, Ba2 +0.52, Ba3 +0.81, Ba4 +0.59 and Ba5 +1.09.", "The atoms' regions have mean volumes, in Å³, of: Ba 43.9, Rh 43.0 and P 42.7. They leave out 2% of the cell, where the density is under 0.001 electrons per bohr³ or belongs to no atom."]}, "run_times": {"this_property": ["Our DFT code, r²SCAN+rVV10 single point with Bader charges, 2 runs (14 atoms, 144 k-points, spin-polarised): 11 to 25 min each on 16 vCPUs (AMD EPYC)."]}}